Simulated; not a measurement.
{"formula": "InP", "space_group": "F-43m", "property": "spin–orbit splittings at the band edges", "method": {"name": "r²SCAN with spin–orbit coupling", "program": "dft", "known_error": "In our tests on 11 semiconductors with no atom heavier than tellurium, r²SCAN's split-off energies were typically 5% under the measured ones (in Carrier and Wei, arXiv:cond-mat/0403409), while its gaps are usually too narrow, and its spin splittings have had only one test against measurement (Sakano et al., arXiv:1205.3005)."}, "notes": ["The bands, and so the gap, were made self-consistent with spin–orbit coupling, with no atom moved."], "caution": "The crystal's structure or ground state is in some doubt; see the notes after the results.", "structure": {"cell": {"a": 5.886}, "sites": [["In", "4a", 0, 0, 0], ["P", "4c", 0.25, 0.25, 0.25]], "relaxed_in": "r²SCAN+rVV10", "starting_structure": "a measured one from the Crystallography Open Database"}, "values": {"r²SCAN_gap_without_the_coupling_eV": 1.09, "r²SCAN_gap_with_the_coupling_eV": 1.06, "valence_top_at": "Γ", "conduction_bottom_at": "Γ", "valence_split_off_energy_eV": 0.093, "valence_spin_splitting_meV": 0, "conduction_spin_splitting_meV": 0, "conduction_spin_splitting_coefficient_α_eV_Å": "under 0.05"}, "measured": ["The measured band gap is 1.42 eV, at 1.3 K, by photoluminescence, on an epitaxial film, taken here to be of the form with space group F-43m (Pavesi et al., Physical Review B, 1991).", "A measured gap includes the effects of vibrations and of spin–orbit coupling, which usually narrow it, and an optical one is lower again by the exciton's binding. Where the gap is indirect, a value that isn't said to be direct or indirect may be the lowest direct gap.", "Measured: band gap 1.35 eV (sphalerite, at Γ).", "Measured: band gap 1.3 eV (300 K).", "Measured: band gap 1.35 eV (cubic (-43m))."], "ground_state": {"method": "r²SCAN+rVV10", "program": "dft", "energy_above_hull_meV_per_atom": 0, "magnetic_order": "none"}, "notes_on_the_results": {"notes": ["Without the coupling, the valence edge at Γ is a threefold level. With it, the edge there is fourfold, counting spins, and a twofold level lies 93 meV lower, which is the split-off energy.", "Without the coupling, the conduction edge isn't a threefold level that lies clear of the other bands, so it gets no split-off energy.", "Spins at the valence edge: the band's two branches lie within 1 meV of each other. At Γ the level is fourfold, or nearly, so no one Rashba coefficient describes it.", "Spins at the conduction edge: the band's two branches lie within 1 meV of each other. Near Γ they have no splitting that is linear in k, or one with a coefficient under 0.05 eV Å.", "The remaining notes are on the crystal's structure and ground state.", "At its size, the gap in r²SCAN+rVV10 is typically 20 to 40% too narrow, by our tests, and can be under half the real one."]}, "run_times": {"this_property": ["r²SCAN single point, 2 runs (2 atoms): 1 s (6×6×6 k-mesh) and 2 s (9×9×9 k-mesh) on 4 vCPUs (Intel Xeon).", "r²SCAN single point with band energies, 2 runs (2 atoms, 6×6×6 k-mesh): 2 s (bands at 45 k-points) and 3 s (bands at 8 k-points) on 4 vCPUs (Intel Xeon).", "r²SCAN+SOC single point with band energies (2 atoms, 6×6×6 k-mesh, with a search for the band edges): 14 s on 4 vCPUs (Intel Xeon).", "Together these used 88 vCPU-seconds."]}}